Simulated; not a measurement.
{"formula": "Ag5Ga", "space_group": "C2/m", "property": "plasma frequency and Fermi velocity", "method": {"name": "r²SCAN", "program": "The DFT code and BoltzTraP2 26.3.1", "known_error": "In our tests on 28 metals, its plasma frequencies missed the measured ones by 13% in the median and were mostly too high, most of all in the magnets Fe and FeSn, at 1.7 and 2.6 times the measured."}, "notes": ["BoltzTraP2 interpolated the bands from 1513 irreducible k-points. The sums over the Fermi surface are at 300 K, without spin–orbit coupling. The plasma frequency is Drude's, unscreened. All electrons are taken to have one mean free path λ, which isn't calculated. Correlations that make electrons heavier are left out."], "structure": {"cell": {"a": 9.139, "b": 4.125, "c": 5.763, "beta": 109.75}, "sites": [["Ag", "2a", 0, 0, 0], ["Ag", "4i", 0.3279, 0, 0.6672], ["Ag", "4i", 0.3403, 0, 0.1731], ["Ga", "2c", 0, 0, 0.5]], "relaxed_in": "r²SCAN", "starting_structure": "a calculated one from the Alexandria database"}, "values": {"plasma_frequency_eV": 7.58, "rms_fermi_velocity_1e5_m_per_s": 11.9, "resistivity_times_mean_free_path_1e-16_ohm_m2": 10.5, "lowest_plasma_frequency_eV": 7.43, "highest_plasma_frequency_eV": 7.73, "resistivity_times_mean_free_path_along_best_axis_1e-16_ohm_m2": 9.89, "resistivity_times_mean_free_path_along_worst_axis_1e-16_ohm_m2": 11.2}, "ground_state": {"method": "r²SCAN", "program": "dft", "energy_above_hull_meV_per_atom": 18, "magnetic_order": "none"}, "notes_on_the_results": {"notes": ["The plasma frequency is 7.73 eV along b, 7.59 along a and 7.43 normal to the ab plane, with a root mean square of 7.58. On their own k-mesh, these sums have 0.26 states per eV and atom at the Fermi level.", "The resistivity times λ is 9.89 × 10⁻¹⁶ Ω m² along b, 10.5 along a and 11.2 normal to the ab plane, with a harmonic mean of 10.5."]}, "run_times": {"this_property": ["r²SCAN single point with band energies, 6 runs (6 atoms, 480 k-points): from 8 s to 14 s (both of those: bands at 320 k-points) on 16 vCPUs (AMD EPYC), summing to 67 s.", "BoltzTraP2, band interpolation and Boltzmann transport, 3 runs (6 atoms, 4 bands): from 8 s (580 irreducible k-points) to 18 s (1,513 irreducible k-points) on 4 vCPUs (AMD EPYC), summing to 35 s.", "Together these used 20 vCPU-minutes."]}}